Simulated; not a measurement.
{"formula": "Mg5Zn2", "space_group": "C2/c", "property": "orbital make-up of the electronic states", "method": {"name": "r²SCAN, with Löwdin's projections of the states", "program": "our DFT code", "known_error": "In our tests on 61 crystals, our DFT code and VASP agreed within 0.05 eV on a centre and 1 point on a share nine times in ten, but another choice of orbitals often changes a share by 10 to 60% of itself, and typically moves a centre by 0.1 eV, or by 0.3 for an early metal's d and 0.7 for a metal's p."}, "notes": ["Our DFT code projects the states on free atoms' orbitals, made orthogonal by Löwdin's method, and our own script averages over energy, so counts and shares are approximate.", "A shell's centre is the mean energy of the middle 80% of its filled states, over all its element's atoms, and its marks are the means around their 10% and 90% points. Its count includes its share of the bonds, so a formally empty shell has one too.", "In our tests against measurement (in arXiv:1505.05245 and arXiv:2007.11150), r²SCAN put the d states of Zn and Cd 1.6 to 3.2 eV too high.", "Energies are from the Fermi level, and states are counted down to −17 eV. A shell may have gaps between its marks, so its centre is a mean and needn't be a level. Weight in a distant band can pull a mark far out, and the centre too.", "Densities of states are of both spins, and are converged to about 5%, except beside narrow peaks and in dips. Those at the Fermi level are averaged over about 0.1 eV, so beside a steep edge they take in its tail."], "caution": "Some of these results are doubtful; see the notes after them.", "values": {"filled_shells": {"Zn 3d": {"electrons_per_atom": 10.0, "centre_eV": -7.66, "lower_mark_eV": -7.7, "upper_mark_eV": -7.6}}, "states_at_the_fermi_level_per_eV_per_atom": 0.37, "mean_states_per_eV_per_atom_in_ranges_from_the_fermi_level": {"−1.5 to 0 eV": 0.35, "−0.3 to 0 eV": 0.33, "0 to 0.3 eV": 0.37, "0 to 1.5 eV": 0.35}, "shares_at_the_fermi_level_percent": {"the rest": 100}, "states_at_the_fermi_level_per_eV_per_atom_of_its_element": {"Zn 3d": 0.004}}, "structure": {"cell": {"a": 14.239, "b": 5.245, "c": 7.697, "beta": 99.54}, "sites": [["Mg", "4e", 0, 0.1688, 0.25], ["Mg", "8f", 0.0988, 0.339, 0.9308], ["Mg", "8f", 0.2158, 0.1321, 0.3182], ["Zn", "8f", 0.1017, 0.1812, 0.5838]], "relaxed_in": "r²SCAN", "starting_structure": "a calculated one from the Alexandria database"}, "ground_state": {"method": "r²SCAN", "program": "our DFT code", "energy_above_hull_meV_per_atom": 37, "magnetic_order": "none"}, "notes_on_the_results": {"notes": ["Within 1.5 eV of the Fermi level the density of states, per eV and atom and averaged over about 0.1 eV, is highest (0.38) at −1.35 eV. Within 1.5 eV of the Fermi level it is lowest (0.27) at +0.60 eV.", "The rest of the states lies in shells that aren't named, such as most elements' outer s, or in no orbital, as between the atoms. At the Fermi level it is so large that the named shells are a poor description. Most metals' empty p shells aren't projected on, so their neighbours' counts and shares take in part of that weight."]}, "run_times": {"this_property": ["Our DFT code, r²SCAN single point with density of states (14 atoms, 245 k-points, 1,764-point k-mesh for the density of states): 58 s on 16 vCPUs (AMD EPYC)."]}}